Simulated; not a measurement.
{"formula": "Ba3PaV2O9", "space_group": "Cm", "property": "effective masses", "method": {"name": "r²SCAN+U without spin–orbit coupling or phonons, as the bare bands' conductivity masses, averaged over each edge's carriers at 300 K", "program": "The DFT code and BoltzTraP2 26.3.1", "known_error": "We have no test on magnets or on bands as narrow as its electrons', whose masses depend strongly on the functional and the U, and whose real carriers often hop as small polarons."}, "notes": ["A carrier's mass is the harmonic mean over directions.", "The distance to the next band is the least at one k-point, among the states within 0.1 eV of the edge.", "A density-of-states mass is that of one band with both spins which would hold as many carriers.", "The moments are held in their order, which a real crystal may have lost at 300 K. Another order, even of nearly the same energy, can halve or double a heavy mass.", "These masses can depend strongly on the U, and with the same U two codes differed by a quarter in one of our tests. Real carriers in such a crystal may hop as small polarons, which are left out.", "In reality an actinide's 5f bands are much changed by spin–orbit coupling and by correlation, which are left out, so the figures for any edge that is made of them are only a rough guide.", "Coordinates of k are in the reciprocal axes of the conventional cell.", "The remaining notes are on the crystal's structure and ground state.", "Few compounds of Pa have been made, so a missing competing phase is likelier than usual.", "In our tests on oxides, the gap in r²SCAN with a U missed measured ones by 0.5 eV on average, and was about as often too wide as too narrow.", "r²SCAN+U can choose the wrong magnetic order, or give one to a crystal that really has none.", "With a U, an order of the d orbitals can distort a crystal far more than it really does."], "caution": "Some of these results are doubtful; see the notes after them.", "values": {"electron_mass_mₑ": 8.2, "electron_masses_by_direction_mₑ": {"at 16° from the normal to the ab plane": 5.6, "along b": 7.4, "at 16° from a": 19}, "electron_density_of_states_mass_mₑ": 7.9, "effective_density_of_conduction_states_at_300_K_per_cm3": 5.6e+20, "conduction_bottom_at": "near k = (0.03, 0.62, 0)", "distance_to_the_next_conduction_band_of_its_spin_eV": 0.02, "distance_to_the_conduction_bottom_of_the_other_spin_eV": 0.74, "hole_mass_mₑ": 2.7, "hole_masses_by_direction_mₑ": {"along a": 1.4, "along b": 3.8, "along c": 6.9}, "hole_density_of_states_mass_mₑ": 3.4, "effective_density_of_valence_states_at_300_K_per_cm3": 1.6e+20, "valence_top_at": "zone-boundary point k = (1, 0, −0.5)", "distance_to_the_next_valence_band_of_its_spin_eV": 0.02, "distance_to_the_valence_top_of_the_other_spin_eV": 1.69}, "structure": {"cell": {"a": 10.07, "b": 5.803, "c": 7.18, "beta": 90.04}, "sites": [["Ba", "2a", 0, 0, 0], ["Ba", "2a", 0.3312, 0, 0.3185], ["Ba", "2a", 0.6643, 0, 0.637], ["Pa", "2a", 0.3327, 0, 0.8185], ["V", "2a", 0.0005, 0, 0.4696], ["V", "2a", 0.6668, 0, 0.171], ["O", "2a", 0.1617, 0, 0.6417], ["O", "2a", 0.5099, 0, 0.9958], ["O", "2a", 0.8193, 0, 0.3063], ["O", "4b", 0.0787, 0.2521, 0.3164], ["O", "4b", 0.2445, 0.2586, 0.9964], ["O", "4b", 0.4179, 0.2617, 0.6391]], "relaxed_in": "r²SCAN+U (U = 1 eV on V)", "starting_structure": "a calculated one from the Alexandria database"}, "ground_state": {"method": "r²SCAN+U", "program": "dft", "energy_above_hull_meV_per_atom": 20, "magnetic_order": "ferromagnetic"}, "notes_on_the_results": {"notes": ["HSE06 puts the conduction bottom at zone-boundary point k = (0.5, 0.5, 0), so the electrons' masses may differ from these.", "The gap of these bands, 0.85 eV, is well under HSE06's, 2.03, but HSE06 can overstate the gaps of such compounds, so either may be the nearer.", "The remaining notes are on the crystal's structure and ground state.", "The crystal's relaxation began in space group P-3m1 with 15 atoms in the primitive cell, and didn't keep that symmetry.", "The lowest calculated mixture of competing phases rests on the fitted energy of V, with which that metal's compounds are usually off by 0.1 eV for each of its atoms, and seldom by over 0.3. Alloys and other metal-rich compounds of V are left out in r²SCAN+U, and one of them might lower the mixture."]}, "run_times": {"this_property": ["r²SCAN+U single point with band energies, 6 runs (15 atoms, 210 k-points, spin-polarised): from 84 s (bands at 1 k-point) to 3.0 min (bands at 320 k-points) on 16 vCPUs (Intel Xeon), summing to 13 min.", "BoltzTraP2, band interpolation and Boltzmann transport (15 atoms, 6 bands, 661 irreducible k-points): 9 s on 4 vCPUs (AMD EPYC).", "Together these used 3.4 vCPU-hours."]}}